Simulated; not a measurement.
{"formula": "BaCaAs2", "space_group": "P-62m", "property": "effective masses", "method": {"name": "r²SCAN+rVV10 without spin–orbit coupling or phonons, as the bare bands' conductivity masses, averaged over each edge's carriers at 300 K", "program": "The DFT code and BoltzTraP2 26.3.1"}, "notes": ["A carrier's mass is the harmonic mean over directions.", "The distance to the next band is the least at one k-point, among the states within 0.1 eV of the edge.", "Spin–orbit coupling splits a degenerate valence top, and can make the holes' density-of-states mass lighter."], "caution": "Some of these results are doubtful; see the notes after them.", "structure": {"cell": {"a": 8.212, "c": 6.367}, "sites": [["Ba", "3f", 0.3598, 0, 0], ["Ca", "3g", 0.6858, 0, 0.5], ["As", "2e", 0, 0, 0.2081], ["As", "4h", "1/3", "2/3", 0.3069]], "relaxed_in": "r²SCAN+rVV10", "starting_structure": "a calculated one from the Open Quantum Materials Database"}, "values": {"electron_mass_mₑ": 0.29, "electron_masses_by_direction_mₑ": {"in the ab plane": 4.3, "along c": 0.1}, "electron_density_of_states_mass_mₑ": 0.93, "effective_density_of_conduction_states_at_300_K_per_cm3": 2.3e+19, "conduction_bottom_at": "A", "distance_to_the_next_conduction_band_eV": 0.3, "hole_mass_mₑ": 0.73, "hole_masses_by_direction_mₑ": {"in the ab plane": 0.92, "along c": 0.51}, "hole_density_of_states_mass_mₑ": 1.1, "effective_density_of_valence_states_at_300_K_per_cm3": 3e+19, "valence_top_at": "Γ", "distance_to_the_next_valence_band_eV": 0.0}, "ground_state": {"method": "r²SCAN+rVV10", "program": "dft", "energy_above_hull_meV_per_atom": 36, "magnetic_order": "none"}, "notes_on_the_results": {"notes": ["Two bands meet at the valence top, to within 5 meV.", "The gap of these bands, 0.22 eV, is well under HSE06's with spin–orbit coupling, 0.49, so a light band's mass is probably too light.", "The remaining notes are on the crystal's structure and ground state.", "Another structure of this formula, one from OQMD in space group P-6m2, lies 34 meV per atom below the crystal.", "In r²SCAN+rVV10, a gap as narrow as this crystal's is often half the real one, or less."], "on_the_method": {"known_error": "These bands' gap is far from HSE06's, which our tests don't cover, and a light band's mass can then be off by a factor of two or more."}}, "run_times": {"this_property": ["r²SCAN+rVV10 single point with band energies (12 atoms, 80 k-points, bands at 20 k-points): 25 s on 4 vCPUs (AMD EPYC).", "r²SCAN+rVV10 single point with band energies, 5 runs (12 atoms, 80 k-points): from 13 s (bands at 108 k-points) to 40 s (bands at 320 k-points) on 16 vCPUs (AMD EPYC), summing to 2.3 min.", "BoltzTraP2, band interpolation and Boltzmann transport (12 atoms, 6 bands, 514 irreducible k-points): 23 s on 4 vCPUs (AMD EPYC).", "Together these used 41 vCPU-minutes."]}}